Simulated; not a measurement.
{"formula": "AgMnCl5", "space_group": "Cc", "property": "relaxed structure and formation energy", "method": {"name": "r²SCAN+U+rVV10 (U = 1.7 eV on Mn)", "program": "dft", "known_error": "On oxides and halides with a U in our tests, it missed measured formation enthalpies by 0.03 eV per atom and volumes by 2% on average. Its competing phases and elements may have used any of our builds. Put on one zero, their energies agreed within 0.13 meV per atom in nine of ten, but about one magnetic run in fifty ended in another state."}, "notes": ["A learned potential took the relaxation's first steps, and DFT finished it. No distortion of lower symmetry was looked for, except any that an order of spins or orbitals brings, so the crystal may be unstable against one.", "The hull is built from a list of measured and predicted phases of these elements, in the same method. Most of those were relaxed by a learned potential and then loosely by DFT, which in a few left the potential's cell as it was.", "The energies of the metals with a U, and of O₂, F₂ and Cl₂, each have a shift that is fitted to measured formation enthalpies.", "A label such as Cl1 counts that element's sites, in the structure's order.", "The formation energy is relative to fcc Ag, Mn's fitted energy and Cl₂'s fitted energy.", "Our list of phases has no other structure of this formula, so none was compared.", "r²SCAN+U+rVV10 can choose the wrong magnetic order, or give one to a crystal that really has none."], "caution": "Some of these results are doubtful; see the notes after them.", "structure": {"cell": {"a": 9.43, "b": 7.898, "c": 9.382, "beta": 110.25}, "sites": [["Ag", "4a", 0, 0.0393, 0], ["Mn", "4a", 0.2267, 0.2484, 0.7617], ["Cl", "4a", 0.088, 0.3094, 0.9148], ["Cl", "4a", 0.1793, 0.0392, 0.2657], ["Cl", "4a", 0.2819, 0.4663, 0.263], ["Cl", "4a", 0.368, 0.1915, 0.6192], ["Cl", "4a", 0.4755, 0.2319, 0.0233]], "relaxed_in": "r²SCAN+U+rVV10 (U = 1.7 eV on Mn)", "before_relaxation": {"source": "a calculated one from the Alexandria database", "space_group": "C2/c", "cell": {"a": 9.385, "b": 9.209, "c": 9.425, "beta": 115.7}, "sites": [["Ag", "4e", 0, 0.0415, 0.25], ["Mn", "4c", 0.25, 0.25, 0], ["Cl", "4e", 0, 0.7496, 0.25], ["Cl", "8f", 0.1078, 0.2649, 0.141], ["Cl", "8f", 0.2429, 0.0025, 0.0062]]}}, "values": {"formation_energy_eV_per_atom": -0.889, "energy_above_hull_meV_per_atom": 37, "band_gap_eV": 0.48, "gap_is_direct": false, "least_direct_gap_eV": 0.6, "density_g_per_cm3": 3.45, "volume_Å3_per_atom": 23.41, "magnetic_order": "antiferromagnetic", "kind_of_order_is_decided_in_this_method": true, "net_moment_μB_per_formula_unit": 0.0, "dimensions_of_bonding": 3, "is_polar": true, "nearest_neighbours_Å": {"Mn–Cl": 2.24, "Ag–Cl": 2.45}, "neighbours": {"Ag": "6 Cl (4 at 2.45 to 2.52, 1 at 2.88 and 1 at 3.26 Å) [2 more Cl at 3.73 to 3.76 Å]", "Mn": "6 Cl (4 at 2.24 to 2.32 and 2 at 2.64 to 2.75 Å) [MnCl₆ octahedron, uneven bonds, angles 85 to 95°]", "Cl1 and Cl3": "1 Mn at 2.30 to 2.31 Å and 1 Ag at 2.45 to 2.52 Å (Mn–Cl–Ag 98 to 110°)", "Cl2": "1 Mn at 2.32 Å and 2 Ag at 2.48 and 3.26 Å", "Cl4": "1 Mn at 2.24 Å and 1 Ag at 2.88 Å (Mn–Cl–Ag 121°)", "Cl5": "1 Ag at 2.46 Å and 2 Mn at 2.64 and 2.75 Å"}, "shortest_distances_of_other_pairs_Å": {"Ag–Mn": 3.48}, "lowest_mixture_of_other_formulas": [{"formula": "MnCl3", "space_group": "P-1", "share_of_atoms": 0.571, "formation_energy_eV_per_atom": -1.253, "structure_is_by_analogy": true}, {"formula": "Ag3Cl5", "space_group": "C2/m", "share_of_atoms": 0.381, "formation_energy_eV_per_atom": -0.551, "structure_is_by_analogy": true}, {"formula": "Cl2", "share_of_atoms": 0.048}], "energy_above_that_mixture_meV_per_atom": 37}, "notes_on_the_results": {"notes": ["The crystal's relaxation moved far from the starting structure.", "The crystal's relaxation began in space group C2/c with 14 atoms in the primitive cell, and didn't keep that symmetry.", "Through its 6 Cl, Ag shares edges with 3 Mn, and corners with 2 Ag (Ag–Cl–Ag 110°) and 1 Mn. Through its 6 Cl, Mn shares edges with 3 Ag, and corners with 1 Ag and 2 Mn (Mn–Cl–Mn 173°).", "Occupations of the d shells' natural orbitals, out of 1 for each spin, with U = 1.7 eV on Mn: Mn, majority 1.00 × 2, 0.99 × 2, 0.62 and minority 0.26, 0.13, 0.08, 0.07, 0.04.", "The electrons with a U may settle in several states, and this is the lowest that a search found in this cell.", "The band gap is indirect, from a point near k = (0.28, 0.49, 0.16) to the zone-boundary point k = (0, 0, 0.5). The least direct gap lies at a point near k = (0.15, 0.15, 0.32). Here k is in the reciprocal axes of the conventional cell.", "The crystal has moments on Ag, which has no U, and in our tests on such compounds the gap in r²SCAN+U+rVV10 was typically a third of HSE06's."]}, "run_times": {"relaxation_and_ground_state": ["The learned potential PET-OMat, first guess at the structure, which DFT may not use (14 atoms): 12 s on 4 vCPUs (AMD EPYC).", "r²SCAN+U+rVV10 single point, 6 runs (14 atoms, spin-polarised): from 24 s (18 k-points, light settings) to 41 s (32 k-points) on 4 vCPUs (Intel Xeon), summing to 3.3 min.", "r²SCAN+U+rVV10 single point, 20 runs (spin-polarised): from 12 s (14 atoms, 96 k-points, light settings) to 76 s (14 atoms, 128 k-points) on 16 vCPUs, summing to 9.3 min.", "r²SCAN+U+rVV10 search for the lowest filling of the orbitals, 3 runs (14 atoms, 9 k-points, spin-polarised, light settings): 31 to 86 s each on 4 vCPUs (Intel Xeon), summing to 2.6 min.", "r²SCAN+U+rVV10 relaxation, 4 runs (14 atoms, spin-polarised): from 31 s (128 k-points, 2 steps) to 64 s (63 k-points, 8 steps) on 16 vCPUs (Intel Xeon), summing to 3.1 min.", "r²SCAN+U+rVV10 single point with band energies, 2 runs (14 atoms, 128 k-points, spin-polarised): 1.7 min (bands at 128 k-points) and 1.9 min (bands at 259 k-points) on 16 vCPUs (Intel Xeon).", "Together these used 4.7 vCPU-hours."]}}